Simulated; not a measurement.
{"fragment": "NH3", "formula": "H3N", "covered_by": "C2H5*, 6 in the cell, or 5.9 a nm²", "face": "Ru(0001)", "about": "Part of a network of reactions for the thermal atomic layer deposition of Ru on itself. The slab was cut from the crystal at rev-vdW-DF2's lattice (a = 2.711, c = 4.276 Å), and is 6.4 Å thick, with its lowest 50% of atoms held. In rev-vdW-DF2's tests of this slab with Cl, CO and an adatom, a finer k-mesh than the energies' moved an energy of adsorption by up to 0.01 eV (0.5%), a wider cell (where the site was the same) by 0.01 eV (0.6%), and more held layers by 0.07 eV (3.3%), where the percentages are of those energies' mean size.", "method": "Plane-wave PAW DFT in our DFT code. rev-vdW-DF2 made the structures and vibrations, from starts that learned potentials proposed, and r²SCAN+rVV10, optB88-vdW and RPBE are single points on those structures. optB88-vdW is close kin to rev-vdW-DF2, so their agreement shows little. RPBE has no dispersion, so it binds large fragments too weakly, to the slab and to each other. A star marks what is adsorbed. Energies are electronic, with no zero-point energy unless they say so. PET-MAD ran with D3 dispersion. The slab is Ru64, with its lowest 32 atoms held, in a cell of 1.02 nm² by 25 Å, with a dipole correction. Its k-mesh is 2×2 shifted for structures and 3×3 shifted for energies, which are extrapolated from a Gaussian smearing of 0.2 eV. Each energy had a search for lower electronic states. rev-vdW-DF2's also tested for a magnet, and the other methods have spin only where it found one. In a bond or a structure the slab's atoms are marked (s) and the layer's (l), and z is from the slab's highest atom under the layer alone. Atoms count as bonded within 1.22 times the sum of their covalent radii plus 0.1 Å, and hollows of different stacking aren't told apart. Wavenumbers are with the slab held still, so by the reduced mass the stretch of a bond to one of its atoms is too low, by up to about half where that atom is much the lighter. The layer is held still too, so the stretch of a heavy atom's bond to one of its light atoms can be several times too low. The layer's copies are spectators, and whatever the equation names is added to them. Every structure has that same count, which stay whole on the slab but are arranged anew, and its energy is taken against the layer alone, as its own search arranged it, which needn't be the lowest way. What is added can squeeze the spectators into the rest of a small cell, which can cost more than on a wide face at this coverage. Only a metal atom that is added, bare or in a complex, may bond to spectators, and not if one of its ligands is their like. Any other bond to one counts as another species, and so as another step. Whether such a layer would form, or last at a process's temperature, isn't tested here.", "the_layer_alone_in_rev-vdW-DF2": {"copies_by_their_bonds": {"C to 3 Ru; H to 1 Ru": 2, "C to 1 Ru": 2, "C to 3 Ru; H to 1 Ru (×2)": 1, "C to 2 Ru; H to 1 Ru": 1}}, "known_errors": ["Against 9 binding energies of H, O and small molecules on Ru, Rh and Ir, derived from measurements, the mean absolute error was 0.33 eV (29% of the mean size) in rev-vdW-DF2, 0.49 (43%) in r²SCAN+rVV10, 0.33 (29%) in optB88-vdW and 0.29 (25%) in RPBE. In rev-vdW-DF2, all of them were too strong. RPBE's error is mostly that of NH₃ and two alkanes, which it binds too weakly or not at all. In rev-vdW-DF2, 7 differences between them of over 0.2 eV (0.61 on average) were 25% off, and 100% had the right sign. So rev-vdW-DF2 missed our pass mark (0.2 eV and 25%, with differences under 50% off and 85% right in sign). Trends between faces are barely tested. No measured case had a halogen, a precursor or a large ligand, or was on Mo or a compound.", "That check is of clean faces. Among spectators only two values were checked, water's binding among O on Ru and CO's barrier to burning among O on Rh (with 0.44 of a layer, against the measured 0.5), and the mean absolute error was 0.18 eV (20% of the mean size) in rev-vdW-DF2, 0.33 (37%) in r²SCAN+rVV10, 0.18 (21%) in optB88-vdW and 0.27 (30%) in RPBE. These are too few for a pass.", "A lower arrangement may exist. A fragment that is no step's reactant has seldom had such a start.", "Of 161 random states and tops on covered faces, a search twice as long from another seed found one lower by over 0.1 eV for 29 (18%), by 1.12 eV at most, and only a higher one for 25. It found one for 1 of the 2 that had none.", "In 14 random cases with no spin in the narrower cells, VASP's r²SCAN+rVV10 gave the saddles' heights over their two ends within 0.008 eV of this program's on average (1.0% of their mean size), and 0.04 eV at worst."], "search": "The learned potential PET-MAD relaxed 72 starts, and then 48 changes to the lowest. Another learned potential relaxed the lowest again. DFT relaxed 5 of the proposed structures.", "reaction": "NH3(g) → NH3*", "its_energy_eV": {"covered": {"rev-vdW-DF2": -0.5, "r²SCAN+rVV10": -0.62, "optB88-vdW": -0.47, "RPBE": 0.19, "range": "0.81 eV, 182% of their mean size (0.15 eV without RPBE)", "signs": "differ, but only by RPBE's"}, "clean": {"rev-vdW-DF2": -1.19, "r²SCAN+rVV10": -1.3, "optB88-vdW": -1.17, "RPBE": -0.64}}, "rise_from_the_clean_face_eV": {"rev-vdW-DF2": 0.69, "r²SCAN+rVV10": 0.68, "optB88-vdW": 0.7, "RPBE": 0.84, "range": "0.16 eV, 22% of their mean size (0.02 eV without RPBE)", "signs": "agree"}, "in_rev-vdW-DF2": {"bonded": "N to 1 Ru", "bonded_on_the_clean_face": "N to 1 Ru", "bonds_to_the_slab_Å": {"N1–Ru(s)": [2.21]}, "own_bonds_Å": {"N1–H2": 1.02, "N1–H3": 1.02, "N1–H4": 1.02}, "bader_charge_e": 0.12, "bader_charges_e": {"N1": -1.02, "H2": 0.38, "H3": 0.38, "H4": 0.38}, "work_function_eV": {"the_layer_alone": 3.65, "with_it": 3.3}, "wavenumbers_cm-1": "169 189 197 340 553 570 1103 1571 1581 3321 3433 3445", "to_the_nearest_spectators_Å": ["H4–H(l) 2.02", "H3–H(l) 2.10", "H2–H(l) 2.13"], "structure_Å": "N1 0.00 0.00 2.16; H2 0.84 0.44 2.54; H3 -0.05 -0.97 2.49; H4 -0.83 0.50 2.50; Ru(s) -0.03 0.00 -0.05; H(l) -2.50 0.27 3.61; H(l) -1.83 -1.80 3.25; H(l) 2.11 2.07 3.07"}, "run_times": ["a search for a fragment's layers with the learned potential PET-MAD (141 atoms): 2,943 s on 16 vCPUs (AMD EPYC).", "anneals by molecular dynamics, and relaxations with a learned potential, and not DFT (106 atoms): 96 s on one shared H100.", "relaxations with a learned potential, and not DFT, 2 runs (106 to 110 atoms): 2 s each on one shared H100.", "rev-vdW-DF2 relaxation of a slab in our DFT code, 9 runs (106 to 110 atoms): 75 to 392 s each on 16 vCPUs (AMD EPYC, Intel Xeon).", "rev-vdW-DF2 single point on a slab in our DFT code, with a search for lower electronic states, 3 runs (106 to 110 atoms): 28 to 634 s each on 16 vCPUs (AMD EPYC, Intel Xeon).", "a search for a fragment's poses with the learned potential PET-MAD (68 atoms): 71 s on 16 vCPUs (AMD EPYC).", "a search for a fragment's poses among spectators with the learned potential PET-MAD (110 atoms): 398 s on 16 vCPUs (AMD EPYC).", "r²SCAN+rVV10 single point on a slab in our DFT code, with a search for lower electronic states, 2 runs (106 to 110 atoms): 183 to 263 s each on 16 vCPUs (AMD EPYC, Intel Xeon).", "optB88-vdW single point on a slab in our DFT code, with a search for lower electronic states, 2 runs (106 to 110 atoms): 52 to 139 s each on 16 vCPUs (AMD EPYC, Intel Xeon).", "RPBE single point on a slab in our DFT code, with a search for lower electronic states, 2 runs (106 to 110 atoms): 40 to 69 s each on 16 vCPUs (AMD EPYC, Intel Xeon).", "rev-vdW-DF2 force constants of an adsorbate by finite differences in our DFT code (110 atoms): 533 s on 16 vCPUs (AMD EPYC)."]}